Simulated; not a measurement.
{"material": "amorphous SiO₂/largely crystalline HfO₂ with an oxide layer of 50% In and 50% La, at 10.9×10¹⁴ cations/cm²", "family": "thinner and thicker dipole layers between amorphous silica and largely crystalline hafnia", "design": {"dopant": "In", "codopant": "La", "share": 50, "cations": 12}, "added_cations_1e14_per_cm2": {"In": 5.44, "La": 5.44}, "method": "Learned potentials made this structure. NEP89 quenched the two films, and PET-MAD relaxed them, and then, with every mass set to 25 u, melted the middle of the stack at 5000 K, held it at 3200 K for 4.5 ps, cooled it to 1400 K in 9 ps and then to 100 K, and relaxed it. r²SCAN at 500 eV (PAW, Γ point, dipole correction) then relaxed it for up to 12 steps, towards 0.12 eV/Å. Atoms tagged 0 stayed where the potentials put them, and those tagged 2 moved as one body. The undoped stacks' and crystalline oxides' values were calculated beforehand in the DFT code, with the same PAW files. A threshold shift is the vacuum step of a blank, which is the same stack with a layer of HfO₂, less this stack's. The blank's layer has as many cations as this one. What HSE06 adds to the blank is taken from a blank with eight. No cell was tested for whether bonds still join the silica to the hafnia.", "check_against_measurements": "At this dose the method failed its check. With La, Al and Y, mean shifts from the blank were 0.37 V off, where predicting no shift gives 0.29, though the three came out in the measured order. From the stack with no layer, which wasn't the check's zero, they were 0.20 V off. The measured values were interpolated or scaled from other doses, and the other elements and quantities are unchecked at this one. No measured shift was compared for In. Measured with La alone, in other stacks: −55 mV for each 10¹⁴/cm² (Suarez-Segovia et al., IEEE Electron Device Letters), and −0.35 V from a cap of unknown dose (Sato et al., VLSI Symposium 2008).", "limits": "There is no silicon channel, gate metal or fixed charge, and the layer was put at the interface by hand. The potentials have no explicit long-range electrostatics. PET-MAD's energies favour large dipoles more than r²SCAN's do, so it probably exaggerates differences between layers. The slab's free faces can set its gap. The melt's height is fixed by an assumed volume for each oxide, which the added thickness mostly repeats.", "note": "This is one small glass. Its step scatters from glass to glass by 0.6 to 1.2 V, depending on the layer, so only the mean of many is a prediction. A state's shares are as the DFT code divides it among the atoms, and another division would give other shares.", "zero_of_the_shifts": "The blank only adds HfO₂ to HfO₂, which should shift nothing, yet its vacuum step lies 0.41 ± 0.05 V from that of the stack with no layer, for an unknown cause. So the zero of these shifts is unsure by about that much, and those from the blank were mostly more negative than the measured ones.", "threshold_shift_of_all_cells_V": {"mean": -0.712, "standard_error": 0.066, "cells": 126, "mean_from_the_stack_with_no_layer": -0.309}, "r2SCAN": {"vacuum_step_hafnia_less_silica_eV": -0.983, "slab_gap_eV": 3.368, "highest_filled_state_shares": {"Si": 0.01, "O": 0.95, "Hf": 0.03, "La": 0.01, "In": 0.0}, "lowest_empty_state_shares": {"Si": 0.02, "O": 0.57, "Hf": 0.06, "La": 0.05, "In": 0.3}, "threshold_shift_V": -1.162, "largest_force_left_eV_per_angstrom": 0.466, "dopants": {"In": {"effective_coordination_number": 4.75, "oxygen_bond_angstrom": 2.132, "share_of_its_oxygens_on_Si": 0.55, "share_of_its_oxygens_on_Hf": 0.36}, "La": {"effective_coordination_number": 5.64, "oxygen_bond_angstrom": 2.453, "share_of_its_oxygens_on_Si": 0.34, "share_of_its_oxygens_on_Hf": 0.59}}, "Si_O_Si_bridges": 39, "oxygens_on_one_Si": 18, "O_O_bonds": 0}, "structure_from_the_learned_potentials": {"cell_angstrom": [10.5, 10.5, 31.0], "elements": "Si O O Si O O Si O O O O O O O O O O O Si Si O Si O O O O Si Si O O Si O O Si Si O Si O Si Si O O O O Si Si O O O O O O O Si Si O O O Si Si Si O O Si O O O Si O O O Si O Hf Hf O Hf O O O Hf O O Hf O O O O O O Hf Hf Hf O O O O Hf O Hf Hf O O Hf Hf O O Hf O Hf Hf O Hf O Hf O Hf O O O O O Hf O O Hf O O O Hf O O O O O O O O O O O Hf O Hf La O La O O In O O In O O La O In O O O O O La La O O In La In O O In O", "tags": "110110010111001001101111011001000100010100000111100100100011011010001010111222122112212221121211222211121221122221121111221122121121211221221112111111111111111111111111111111", "positions_angstrom": [[9.656, 1.908, 16.394], [3.374, 6.534, 10.08], [6.627, 9.704, 5.597], [1.227, 1.297, 11.23], [0.271, 2.852, 17.265], [6.718, 4.893, 7.791], [4.509, 2.993, 8.504], [5.859, 2.942, 9.446], [7.6, 8.615, 7.889], [5.731, 0.103, 12.352], [10.415, 5.272, 14.192], [9.143, 9.72, 9.843], [5.556, 5.339, 5.454], [1.045, 4.351, 6.115], [6.723, 9.239, 10.29], [8.348, 3.036, 8.454], [1.243, 9.675, 5.728], [7.42, 4.734, 10.376], [0.582, 3.861, 9.924], [0.204, 8.68, 6.504], [5.076, 8.071, 11.908], [1.851, 2.336, 17.177], [6.874, 8.661, 16.573], [9.875, 4.941, 9.768], [4.457, 6.346, 7.573], [2.465, 4.525, 14.837], [5.426, 9.433, 11.192], [7.862, 9.688, 6.674], [9.864, 2.401, 6.417], [1.646, 4.716, 10.828], [4.021, 10.445, 8.614], [7.293, 3.114, 6.006], [2.915, 6.08, 5.481], [2.817, 5.726, 11.415], [3.371, 5.82, 8.636], [4.822, 3.277, 6.925], [7.117, 3.914, 9.035], [2.651, 1.972, 11.606], [1.555, 5.878, 6.37], [8.706, 5.743, 10.562], [3.652, 4.265, 9.054], [3.831, 10.454, 5.493], [1.917, 5.953, 7.951], [3.85, 1.557, 8.703], [6.113, 4.17, 6.452], [5.516, 0.269, 14.019], [8.37, 7.153, 9.879], [2.039, 0.935, 18.002], [9.534, 2.62, 14.931], [1.891, 1.73, 6.346], [5.171, 9.845, 7.632], [3.944, 4.787, 12.11], [8.015, 0.734, 7.162], [0.844, 2.901, 6.851], [9.298, 6.337, 13.66], [9.223, 9.119, 5.996], [2.683, 10.059, 7.778], [0.941, 3.118, 8.464], [0.244, 9.46, 9.624], [7.966, 8.667, 9.473], [2.395, 0.167, 6.291], [4.266, 9.975, 10.145], [10.029, 7.782, 13.786], [8.362, 2.306, 6.983], [1.071, 0.344, 9.91], [4.749, 7.971, 5.574], [0.517, 7.113, 6.113], [4.431, 6.442, 5.959], [0.738, 8.317, 10.623], [0.293, 8.938, 8.111], [0.225, 2.624, 10.952], [5.069, 9.499, 6.033], [8.521, 5.091, 16.898], [5.795, 2.128, 21.316], [8.891, 7.248, 20.125], [3.603, 9.12, 23.727], [4.72, 7.371, 24.016], [6.085, 0.368, 25.488], [1.751, 3.809, 20.466], [3.601, 5.625, 23.727], [4.718, 0.37, 24.013], [10.212, 0.326, 21.887], [5.121, 7.444, 21.813], [7.384, 9.114, 25.116], [3.603, 2.122, 23.725], [10.122, 3.767, 21.93], [8.853, 5.617, 23.727], [6.129, 2.114, 23.529], [8.528, 0.364, 25.538], [6.722, 3.164, 19.773], [8.335, 7.171, 16.623], [2.135, 9.118, 25.12], [0.705, 5.421, 21.402], [3.279, 3.872, 25.54], [5.736, 4.128, 16.644], [2.005, 1.887, 15.597], [8.528, 3.863, 25.537], [4.718, 3.873, 24.013], [8.532, 7.366, 25.544], [7.38, 2.113, 25.114], [8.863, 0.109, 20.237], [10.245, 7.258, 21.839], [4.324, 1.41, 14.049], [2.132, 2.12, 25.115], [2.813, 5.119, 19.177], [0.836, 3.871, 25.489], [8.854, 9.114, 23.727], [0.76, 9.475, 17.679], [8.118, 2.151, 16.957], [9.972, 7.366, 24.019], [9.968, 3.865, 24.014], [0.883, 9.109, 23.536], [7.383, 5.615, 25.116], [5.125, 0.806, 17.579], [5.99, 9.301, 21.343], [3.284, 7.373, 25.546], [3.532, 0.339, 19.357], [7.664, 5.774, 20.84], [4.962, 9.362, 19.606], [4.774, 0.367, 21.895], [6.131, 9.112, 23.532], [6.091, 7.366, 25.49], [6.902, 0.144, 16.896], [2.186, 0.676, 20.824], [6.086, 3.869, 25.488], [2.132, 5.621, 25.119], [7.872, 8.782, 20.94], [0.879, 2.114, 23.531], [4.348, 2.112, 19.882], [0.757, 2.078, 21.298], [6.13, 5.616, 23.531], [2.26, 8.97, 13.887], [0.88, 5.614, 23.534], [7.193, 0.681, 21.196], [7.842, 7.079, 18.504], [3.278, 0.372, 25.538], [8.852, 2.113, 23.724], [10.22, 7.89, 16.829], [0.841, 7.365, 25.495], [0.837, 0.37, 25.489], [9.871, 1.876, 19.849], [5.783, 5.631, 21.237], [2.271, 6.441, 20.651], [9.968, 0.365, 24.014], [1.534, 6.675, 15.378], [10.218, 9.05, 19.526], [1.514, 8.862, 21.234], [4.761, 9.494, 14.716], [0.684, 0.516, 12.549], [2.84, 0.085, 15.012], [2.6, 6.361, 17.653], [2.389, 9.101, 19.009], [4.495, 4.641, 15.037], [10.192, 5.69, 19.677], [8.0, 10.478, 18.498], [0.982, 3.253, 13.712], [4.727, 5.395, 19.484], [5.226, 2.958, 18.196], [6.099, 3.831, 13.938], [8.938, 5.916, 12.131], [4.141, 6.732, 15.302], [2.902, 3.437, 17.767], [10.168, 0.378, 16.605], [4.268, 7.957, 17.494], [8.768, 3.935, 18.958], [2.346, 9.063, 16.463], [6.814, 0.65, 14.868], [0.755, 8.863, 12.542], [4.824, 2.766, 12.09], [7.601, 3.918, 15.427], [5.02, 3.916, 21.942], [2.313, 6.73, 12.582], [3.992, 7.8, 13.545], [8.023, 6.317, 14.664]]}, "structure_after_r2SCAN": {"cell_angstrom": [10.5, 10.5, 31.0], "elements": "Si O O Si O O Si O O O O O O O O O O O Si Si O Si O O O O Si Si O O Si O O Si Si O Si O Si Si O O O O Si Si O O O O O O O Si Si O O O Si Si Si O O Si O O O Si O O O Si O Hf Hf O Hf O O O Hf O O Hf O O O O O O Hf Hf Hf O O O O Hf O Hf Hf O O Hf Hf O O Hf O Hf Hf O Hf O Hf O Hf O O O O O Hf O O Hf O O O Hf O O O O O O O O O O O Hf O Hf La O La O O In O O In O O La O In O O O O O La La O O In La In O O In O", "tags": "110110010111001001101111011001000100010100000111100100100011011010001010111222122112212221121211222211121221122221121111221122121121211221221112111111111111111111111111111111", "positions_angstrom": [[9.261, 1.294, 16.388], [3.345, 6.514, 10.089], [6.627, 9.704, 5.597], [1.019, 1.279, 11.147], [-0.217, 2.251, 17.308], [6.718, 4.893, 7.791], [4.509, 2.993, 8.504], [5.858, 2.939, 9.436], [7.6, 8.615, 7.889], [5.626, 0.083, 12.248], [10.206, 4.952, 14.133], [9.096, 9.69, 9.854], [5.556, 5.339, 5.454], [1.045, 4.351, 6.115], [6.66, 9.143, 10.288], [8.348, 3.036, 8.454], [1.243, 9.675, 5.728], [7.451, 4.734, 10.358], [0.542, 3.867, 9.894], [0.204, 8.68, 6.504], [4.972, 8.018, 11.92], [1.344, 1.743, 17.273], [6.798, 8.186, 16.328], [9.884, 4.964, 9.601], [4.457, 6.346, 7.573], [2.29, 4.104, 14.716], [5.348, 9.344, 11.165], [7.862, 9.688, 6.674], [9.864, 2.401, 6.417], [1.604, 4.706, 10.792], [4.021, 10.445, 8.614], [7.293, 3.114, 6.006], [2.915, 6.08, 5.481], [2.776, 5.688, 11.416], [3.371, 5.82, 8.636], [4.822, 3.277, 6.925], [7.117, 3.914, 9.035], [2.426, 1.934, 11.581], [1.555, 5.878, 6.37], [8.745, 5.736, 10.451], [3.652, 4.265, 9.054], [3.831, 10.454, 5.493], [1.917, 5.953, 7.951], [3.85, 1.557, 8.703], [6.113, 4.17, 6.452], [5.339, 0.228, 13.872], [8.359, 7.131, 9.795], [1.508, 0.35, 18.101], [9.234, 1.972, 14.912], [1.891, 1.73, 6.346], [5.171, 9.845, 7.632], [3.902, 4.744, 12.092], [8.015, 0.734, 7.162], [0.844, 2.901, 6.851], [9.316, 6.192, 13.539], [9.223, 9.119, 5.996], [2.683, 10.059, 7.778], [0.941, 3.118, 8.464], [0.197, 9.44, 9.629], [7.929, 8.644, 9.469], [2.395, 0.167, 6.291], [4.21, 9.93, 10.124], [10.254, 7.515, 13.766], [8.362, 2.306, 6.983], [0.96, 0.37, 9.812], [4.749, 7.971, 5.574], [0.517, 7.113, 6.113], [4.431, 6.442, 5.959], [0.746, 8.354, 10.654], [0.293, 8.938, 8.111], [0.068, 2.641, 10.89], [5.069, 9.499, 6.033], [7.96, 4.454, 16.45], [5.022, 1.532, 21.153], [8.022, 6.639, 19.874], [2.639, 8.5, 23.601], [3.756, 6.752, 23.89], [5.121, -0.251, 25.363], [0.882, 3.184, 20.394], [2.637, 5.006, 23.602], [3.754, -0.249, 23.888], [9.224, -0.274, 21.756], [4.254, 6.841, 21.724], [6.42, 8.494, 24.991], [2.639, 1.503, 23.6], [9.172, 3.16, 21.811], [7.889, 4.998, 23.602], [5.165, 1.495, 23.404], [7.564, -0.255, 25.413], [5.912, 2.592, 19.645], [7.986, 6.541, 16.358], [1.171, 8.499, 24.995], [-0.219, 4.786, 21.268], [2.315, 3.253, 25.414], [5.306, 3.388, 16.511], [1.646, 1.377, 15.713], [7.564, 3.243, 25.412], [3.754, 3.254, 23.888], [7.569, 6.747, 25.419], [6.416, 1.494, 24.989], [7.971, -0.464, 20.017], [9.266, 6.607, 21.697], [4.096, 1.244, 13.994], [1.168, 1.501, 24.99], [2.046, 4.558, 19.172], [-0.128, 3.252, 25.364], [7.89, 8.494, 23.601], [0.258, 8.815, 17.581], [7.718, 1.519, 16.915], [9.008, 6.746, 23.893], [9.004, 3.246, 23.889], [-0.081, 8.49, 23.411], [6.419, 4.996, 24.991], [4.485, 0.212, 16.952], [5.2, 8.686, 21.279], [2.32, 6.754, 25.421], [2.69, -0.343, 19.674], [6.788, 5.24, 20.686], [4.207, 8.727, 19.534], [3.854, -0.25, 21.692], [5.167, 8.493, 23.407], [5.127, 6.747, 25.364], [6.428, -0.421, 16.526], [1.246, 0.076, 20.949], [5.122, 3.25, 25.362], [1.168, 5.002, 24.994], [7.0, 8.165, 20.673], [-0.085, 1.495, 23.406], [3.706, 1.336, 19.625], [-0.218, 1.496, 21.182], [5.166, 4.997, 23.406], [2.438, 9.064, 13.863], [-0.083, 4.995, 23.408], [6.362, 0.038, 21.185], [7.11, 6.274, 18.197], [2.314, -0.247, 25.413], [7.888, 1.494, 23.598], [9.854, 7.207, 16.746], [-0.123, 6.746, 25.369], [-0.127, -0.249, 25.364], [8.975, 1.298, 19.688], [4.95, 5.039, 21.196], [1.376, 5.825, 20.615], [9.004, -0.254, 23.889], [1.366, 6.28, 15.224], [9.335, 8.493, 19.321], [0.448, 8.242, 21.152], [4.967, 9.352, 14.671], [0.448, 0.468, 12.435], [2.969, -0.246, 15.466], [1.969, 5.766, 17.63], [1.605, 8.452, 19.116], [4.3, 4.322, 14.901], [9.349, 5.07, 19.51], [6.87, 10.065, 18.422], [0.703, 2.762, 13.816], [3.931, 5.077, 19.418], [4.518, 2.173, 17.915], [5.84, 3.586, 13.728], [9.12, 5.903, 11.972], [3.971, 6.41, 15.328], [2.355, 2.886, 17.845], [9.673, -0.259, 16.598], [3.77, 7.198, 17.787], [7.864, 3.441, 18.636], [1.997, 8.516, 16.502], [6.639, 0.716, 14.711], [0.87, 8.823, 12.603], [4.556, 2.62, 11.948], [7.147, 2.922, 15.231], [4.117, 3.284, 21.779], [2.298, 6.686, 12.61], [4.004, 7.663, 13.636], [7.953, 6.372, 14.353]]}, "run_times": ["melt and quench of 2 cells with the learned potential PET-MAD, 64 runs (174 atoms): 2,218 to 4,965 s each on 4 vCPUs (AMD EPYC, Intel Xeon).", "r²SCAN relaxation, 128 runs (174 atoms): 149 to 1,180 s each on 16 vCPUs (AMD EPYC, Intel Xeon).", "HSE06 single point, 4 runs (174 atoms): 470 to 795 s each on 16 vCPUs (AMD EPYC, Intel Xeon)."]}